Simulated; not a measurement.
{"formula": "Ta5Mo2", "space_group": "C2/m", "property": "plasma frequency and Fermi velocity", "method": {"name": "r²SCAN", "program": "The DFT code and BoltzTraP2 26.3.1", "known_error": "In our tests on 28 metals, its plasma frequencies missed the measured ones by 13% in the median and were mostly too high, most of all in the magnets Fe and FeSn, at 1.7 and 2.6 times the measured."}, "notes": ["BoltzTraP2 interpolated the bands from 3596 irreducible k-points. The sums over the Fermi surface are at 300 K, without spin–orbit coupling. The plasma frequency is Drude's, unscreened. All electrons are taken to have one mean free path λ, which isn't calculated. Correlations that make electrons heavier are left out."], "values": {"plasma_frequency_eV": 6.03, "rms_fermi_velocity_1e5_m_per_s": 5.49, "resistivity_times_mean_free_path_1e-16_ohm_m2": 7.81, "lowest_plasma_frequency_eV": 4.6, "highest_plasma_frequency_eV": 7.32, "resistivity_times_mean_free_path_along_best_axis_1e-16_ohm_m2": 5.16, "resistivity_times_mean_free_path_along_worst_axis_1e-16_ohm_m2": 13.6}, "structure": {"cell": {"a": 10.327, "b": 3.24, "c": 7.311, "beta": 98.87}, "sites": [["Ta", "2a", 0, 0, 0], ["Ta", "4i", 0.1358, 0, 0.4326], ["Ta", "4i", 0.2756, 0, 0.8487], ["Mo", "4i", 0.4295, 0, 0.2822]], "relaxed_in": "r²SCAN", "starting_structure": "a calculated one from the Alexandria database"}, "ground_state": {"method": "r²SCAN", "program": "dft", "energy_above_hull_meV_per_atom": 0, "magnetic_order": "none"}, "notes_on_the_results": {"notes": ["The plasma frequency is 7.32 eV along b, 5.85 at 11° from c and 4.60 at 11° from the normal to the bc plane, with a root mean square of 6.03.", "The resistivity times λ is 5.16 × 10⁻¹⁶ Ω m² along b, 8.59 at 12° from c and 13.6 at 12° from the normal to the bc plane, with a harmonic mean of 7.81."]}, "run_times": {"this_property": ["r²SCAN single point with band energies, 8 runs (7 atoms, 384 k-points): from 8 s (bands at 162 k-points) to 33 s (bands at 1,798 k-points) on 16 vCPUs, summing to 2.0 min.", "BoltzTraP2, band interpolation and Boltzmann transport, 3 runs (7 atoms, 9 bands): from 6 s (162 irreducible k-points) to 12 s (1,234 irreducible k-points) on 4 vCPUs (AMD EPYC), summing to 26 s.", "BoltzTraP2, band interpolation and Boltzmann transport (7 atoms, 9 bands, 3,596 irreducible k-points): 33 s on 32 vCPUs (AMD EPYC).", "Together these used 51 vCPU-minutes."]}}